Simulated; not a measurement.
{"material": "amorphous Y₀.₈Si₀.₂O₁.₆ on monolayer WSe₂", "family": "amorphous insulators on monolayer channels", "design": {"channel": "WSe2", "host": "Y", "guest": "Si", "share": 0.2, "nitrogen": 0}, "what": "one periodic stack of amorphous Y₀.₈Si₀.₂O₁.₆ and monolayer WSe₂, with two interfaces", "formula": "W12Y36H8O76Se24Si9", "method": "A stack is periodic, with one perfect trigonal prismatic sheet of 12 formula units between the two faces of a film of the insulator. The film was melted and quenched alone by the learned potential PET-MAD, with every mass set to 25 u, and four hydrogens on each face, which extra anions balance (two H₂O in an oxide). Restraints kept it within 21 Å, the anions apart, and each hydrogen on an anion near its face. That potential, with D3's dispersion, laid the sheet on the film and set the stack's height. Then r²SCAN+rVV10 relaxed its atoms for up to about eight steps at Γ, and r²SCAN at one other k-point lined up the sheet and the film's middle by the potentials at their atoms. The insulator's edges are medians over 6 cells of the glass alone, which PET-MAD quenched and r²SCAN relaxed. They are from PBE0 with 1/ε∞ of exact exchange, in one snapshot of PET-MAD's zero-point and 300 K vibrations. The sheet is cut from the 2H crystal, as r²SCAN+rVV10 relaxes that. Its edges are the free sheet's in HSE06, each moved as spin–orbit coupling moves r²SCAN's. The code is our DFT code, but for the crystal, the spin–orbit shifts and the glass's ε∞, which are VASP's.", "check_against_measurements": {"summary": "This method failed its check, against 20 barriers for holes by photoemission on MoS₂ and WS₂ of one or more layers. A change of insulator was 1.31 eV off (root mean square), where 0.5 was allowed and predicting no change gives 1.28. The values were 1.0 eV off, and the worst, one each of TiO₂ and ZnO, 2.5 eV. Three changes of channel on silica were 0.95 eV off, against 0.57. Six conduction edges by internal photoemission were from 0.4 eV too low to 1.4 eV too high. These figures are from before hydrogen was tethered to the anions in the melt. The channel's gap, which the barrier for electrons subtracts, is unchecked, as are the density, the permittivity and the bonds.", "properties": {}}, "caveats": ["The barriers rest on the dipoles of the film's faces, which the potential and the assumed amount of hydrogen set, and the standard errors leave that out. The potential feels no long-range field, and nothing keeps a film unpolarised. So a stack's barriers are for the film's middle, between faces whose own can differ by 2 eV. An insulator that is grown on a sheet may meet it quite differently, and its screening of the sheet's gap isn't included.", "A stack has a gap if r²SCAN gives it over 0.3 eV at its one k-point. The others are averaged in, and the mean is unsound if they are the majority.", "By our own rule, a cell is partly crystallised if its cations' strongest Bragg peak is over half a perfect crystal's. Glassy ones have 0.15 to 0.4 of it, and some lie between.", "The hybrid's gaps of these glasses can miss those of real films by about 2 eV either way. Silica's is 9.9 eV against a measured 8.9 (Afanas'ev and Stesmans, 2000).", "The quick quench leaves defects in some films, such as molecules of water, or silicon with under four anions."], "this_stack": {"electron_barrier_ev": 2.633, "hole_barrier_ev": 1.875, "r2scan_gap_at_one_k_point_ev": 2.191}, "mean_of_all_stacks": {"electron_barrier_ev": 2.664, "hole_barrier_ev": 1.844, "percent_with_a_gap": 100.0}, "partly_crystallised": false, "strongest_bragg_peak_of_the_cations": 0.261, "closest_pair_across_without_hydrogen": {"atoms": "Se–O", "angstrom": 2.86}, "hydrogens_on_no_anion": 0, "oxygens_with_two_or_more_hydrogens": 0, "silicons_with_under_four_anions": 0, "quench_ps": 14.7, "structure_from_learned_potential": {"lattice_angstrom": [[11.424, 0.0, 0.0], [-5.712, 9.894, 0.0], [0.0, 0.0, 24.086]], "sites_fractional": [["W", 0.1592, 0.678, 0.0652], ["Se", 0.8273, 0.3456, 0.9959], ["Se", 0.8254, 0.345, 0.1346], ["W", 0.3265, 0.0118, 0.0642], ["Se", 0.9933, 0.6779, 0.996], ["Se", 0.9933, 0.6792, 0.1343], ["W", 0.1634, 0.1797, 0.0652], ["Se", 0.826, 0.8437, 0.9953], ["Se", 0.8265, 0.8457, 0.1335], ["W", 0.3267, 0.512, 0.066], ["Se", 0.9956, 0.1826, 0.9985], ["Se", 0.9928, 0.1771, 0.1318], ["W", 0.4943, 0.8456, 0.0644], ["Se", 0.1605, 0.512, 0.9966], ["Se", 0.1601, 0.5128, 0.1352], ["W", 0.492, 0.3439, 0.0649], ["Se", 0.1597, 0.0129, 0.9956], ["Se", 0.1599, 0.011, 0.1338], ["W", 0.6596, 0.6792, 0.065], ["Se", 0.3274, 0.3469, 0.9964], ["Se", 0.3275, 0.3452, 0.1351], ["W", 0.8243, 0.0099, 0.0641], ["Se", 0.4924, 0.6772, 0.9959], ["Se", 0.4937, 0.6799, 0.1342], ["W", 0.66, 0.1788, 0.0644], ["Se", 0.326, 0.8441, 0.9953], ["Se", 0.3271, 0.8452, 0.1336], ["W", 0.8278, 0.512, 0.0652], ["Se", 0.4934, 0.1787, 0.9955], ["Se", 0.4924, 0.1766, 0.1331], ["W", 0.9931, 0.8448, 0.0646], ["Se", 0.6591, 0.5111, 0.9968], ["Se", 0.6603, 0.5123, 0.1333], ["W", 0.9934, 0.3487, 0.0658], ["Se", 0.6599, 0.0125, 0.995], ["Se", 0.6604, 0.0126, 0.1331], ["O", 0.0829, 0.8573, 0.4851], ["O", 0.0889, 0.2969, 0.3593], ["O", 0.7914, 0.0186, 0.3426], ["Y", 0.2086, 0.3653, 0.4353], ["O", 0.6453, 0.2137, 0.6109], ["O", 0.3862, 0.2714, 0.4509], ["Y", 0.9926, 0.3794, 0.3091], ["Si", 0.8973, 0.2899, 0.4885], ["Si", 0.4351, 0.2471, 0.836], ["O", 0.6431, 0.77, 0.7103], ["O", 0.4014, 0.4877, 0.5026], ["Y", 0.5501, 0.8203, 0.7894], ["O", 0.8931, 0.8856, 0.2738], ["O", 0.5548, 0.8741, 0.4851], ["O", 0.4668, 0.743, 0.3599], ["Y", 0.5057, 0.0809, 0.7625], ["O", 0.1334, 0.2199, 0.7921], ["Y", 0.2294, 0.7892, 0.8378], ["Y", 0.6629, 0.662, 0.502], ["Y", 0.5475, 0.2178, 0.4275], ["O", 0.1469, 0.6012, 0.2852], ["O", 0.0951, 0.0264, 0.6936], ["O", 0.5964, 0.6111, 0.3166], ["O", 0.861, 0.8877, 0.4797], ["Y", 0.6329, 0.0749, 0.5291], ["O", 0.5813, 0.2536, 0.8313], ["O", 0.3202, 0.4001, 0.6979], ["Y", 0.6859, 0.9673, 0.6729], ["O", 0.084, 0.199, 0.6195], ["O", 0.8713, 0.959, 0.626], ["Y", 0.7211, 0.9421, 0.4222], ["O", 0.6282, 0.686, 0.8318], ["O", 0.9351, 0.0528, 0.8822], ["O", 0.3238, 0.1011, 0.8023], ["O", 0.6926, 0.2758, 0.7232], ["O", 0.4449, 0.3653, 0.7941], ["O", 0.9432, 0.7478, 0.656], ["Y", 0.0093, 0.0892, 0.3216], ["Y", 0.3947, 0.8623, 0.4185], ["O", 0.03, 0.401, 0.4566], ["O", 0.5984, 0.0586, 0.4027], ["O", 0.8047, 0.6575, 0.5603], ["Y", 0.3752, 0.7039, 0.2736], ["O", 0.748, 0.2732, 0.2948], ["O", 0.4006, 0.1249, 0.6941], ["Y", 0.9654, 0.089, 0.5347], ["Y", 0.7386, 0.7134, 0.6381], ["Si", 0.4425, 0.3702, 0.5043], ["O", 0.0446, 0.7689, 0.3043], ["O", 0.3942, 0.4864, 0.3827], ["Y", 0.2742, 0.7007, 0.6909], ["O", 0.5825, 0.5138, 0.6614], ["Si", 0.9618, 0.8462, 0.4445], ["O", 0.9794, 0.5703, 0.5367], ["O", 0.3422, 0.5079, 0.2615], ["Y", 0.5125, 0.5439, 0.7408], ["O", 0.4418, 0.9094, 0.8265], ["O", 0.8805, 0.6887, 0.425], ["Y", 0.044, 0.7643, 0.5789], ["O", 0.4735, 0.9152, 0.7017], ["O", 0.4009, 0.9331, 0.3102], ["O", 0.8673, 0.425, 0.6391], ["O", 0.7042, 0.0223, 0.7651], ["O", 0.5547, 0.3324, 0.2512], ["O", 0.0128, 0.9382, 0.388], ["O", 0.0874, 0.8499, 0.8682], ["Y", 0.7723, 0.4469, 0.5608], ["O", 0.1291, 0.1773, 0.4816], ["O", 0.173, 0.5743, 0.853], ["O", 0.5584, 0.9369, 0.5969], ["O", 0.2549, 0.811, 0.6108], ["O", 0.4452, 0.0716, 0.5245], ["O", 0.3398, 0.0311, 0.4172], ["O", 0.8377, 0.1924, 0.6672], ["Y", 0.4219, 0.0237, 0.6254], ["O", 0.8164, 0.5218, 0.8783], ["Y", 0.2791, 0.2062, 0.7288], ["O", 0.2701, 0.5583, 0.6108], ["O", 0.9391, 0.3225, 0.8068], ["Y", 0.0193, 0.8167, 0.7358], ["Y", 0.2556, 0.0769, 0.4986], ["Y", 0.6259, 0.045, 0.3095], ["O", 0.8662, 0.6276, 0.7795], ["Y", 0.3967, 0.7361, 0.5533], ["Si", 0.7562, 0.2768, 0.6627], ["Y", 0.8018, 0.4067, 0.7983], ["O", 0.3481, 0.2257, 0.8911], ["O", 0.5845, 0.8734, 0.2503], ["Y", 0.0572, 0.619, 0.4532], ["Si", 0.6805, 0.3705, 0.2987], ["O", 0.9726, 0.2131, 0.2572], ["Y", 0.3941, 0.3789, 0.3022], ["O", 0.932, 0.2728, 0.5525], ["O", 0.1069, 0.4938, 0.7086], ["O", 0.7905, 0.5245, 0.2887], ["Y", 0.8247, 0.7033, 0.3316], ["O", 0.6443, 0.7129, 0.414], ["Y", 0.1653, 0.4353, 0.7814], ["Y", 0.3989, 0.461, 0.6121], ["O", 0.5821, 0.3308, 0.3527], ["Si", 0.0865, 0.6648, 0.3299], ["Y", 0.2356, 0.9711, 0.3371], ["Si", 0.0393, 0.042, 0.635], ["Y", 0.8593, 0.7336, 0.8505], ["Si", 0.5223, 0.6358, 0.3691], ["O", 0.2333, 0.1538, 0.3097], ["O", 0.1872, 0.783, 0.7514], ["Y", 0.1385, 0.0629, 0.8579], ["O", 0.2676, 0.7083, 0.4815], ["O", 0.9497, 0.9211, 0.7971], ["O", 0.5641, 0.6786, 0.5773], ["O", 0.607, 0.4395, 0.5015], ["O", 0.7595, 0.3024, 0.4872], ["Y", 0.9084, 0.115, 0.7979], ["Y", 0.0466, 0.3791, 0.632], ["O", 0.3779, 0.2817, 0.5602], ["O", 0.837, 0.1279, 0.4721], ["O", 0.1906, 0.7561, 0.3795], ["O", 0.9785, 0.5307, 0.3647], ["O", 0.0959, 0.9949, 0.5804], ["O", 0.3714, 0.6313, 0.7614], ["H", 0.9321, 0.176, 0.2219], ["H", 0.6587, 0.8553, 0.25], ["H", 0.5887, 0.3774, 0.2158], ["H", 0.941, 0.8691, 0.2447], ["H", 0.9257, 0.0973, 0.9145], ["H", 0.5678, 0.6251, 0.8597], ["H", 0.7792, 0.473, 0.9122], ["H", 0.0975, 0.52, 0.8771]]}, "structure_after_r2scan": {"lattice_angstrom": [[11.424, 0.0, 0.0], [-5.712, 9.894, 0.0], [0.0, 0.0, 24.086]], "sites_fractional": [["W", 0.0815, 0.6862, 0.0649], ["Se", 0.7463, 0.3513, 0.9964], ["Se", 0.7483, 0.3538, 0.1345], ["W", 0.2485, 0.0191, 0.0647], ["Se", 0.9146, 0.6865, 0.9957], ["Se", 0.9145, 0.6871, 0.1342], ["W", 0.0828, 0.1872, 0.0645], ["Se", 0.7468, 0.8513, 0.9947], ["Se", 0.749, 0.8529, 0.134], ["W", 0.2464, 0.5173, 0.0654], ["Se", 0.9134, 0.1874, 0.9966], ["Se", 0.9123, 0.1847, 0.1321], ["W", 0.4145, 0.8536, 0.0653], ["Se", 0.0811, 0.5192, 0.9956], ["Se", 0.0809, 0.5197, 0.135], ["W", 0.4131, 0.3518, 0.065], ["Se", 0.0831, 0.0207, 0.9951], ["Se", 0.0814, 0.0199, 0.1338], ["W", 0.5819, 0.6859, 0.0652], ["Se", 0.2485, 0.3533, 0.9948], ["Se", 0.2469, 0.3514, 0.1351], ["W", 0.7448, 0.0168, 0.0643], ["Se", 0.414, 0.6855, 0.9963], ["Se", 0.4138, 0.6856, 0.1343], ["W", 0.5807, 0.1851, 0.0658], ["Se", 0.2486, 0.8523, 0.9953], ["Se", 0.2472, 0.8526, 0.1347], ["W", 0.7473, 0.5198, 0.065], ["Se", 0.4162, 0.1861, 0.9961], ["Se", 0.4129, 0.1848, 0.1347], ["W", 0.9147, 0.8535, 0.0643], ["Se", 0.5799, 0.5185, 0.9955], ["Se", 0.5803, 0.5188, 0.1346], ["W", 0.9146, 0.355, 0.0651], ["Se", 0.5795, 0.0193, 0.9952], ["Se", 0.5812, 0.0192, 0.135], ["O", 0.1113, 0.8553, 0.4852], ["O", 0.122, 0.2964, 0.3586], ["O", 0.8233, 0.0228, 0.3418], ["Y", 0.2338, 0.3674, 0.4362], ["O", 0.6764, 0.1543, 0.629], ["O", 0.4209, 0.2666, 0.4502], ["Y", 0.0253, 0.3754, 0.3072], ["Si", 0.9194, 0.2821, 0.4928], ["Si", 0.4401, 0.2482, 0.835], ["O", 0.6568, 0.7719, 0.708], ["O", 0.4242, 0.4814, 0.5004], ["Y", 0.5608, 0.8213, 0.7906], ["O", 0.9187, 0.8818, 0.2735], ["O", 0.5803, 0.8638, 0.4838], ["O", 0.4949, 0.7368, 0.3582], ["Y", 0.5215, 0.084, 0.7636], ["O", 0.146, 0.2276, 0.7853], ["Y", 0.242, 0.8, 0.8387], ["Y", 0.6908, 0.6631, 0.5007], ["Y", 0.5795, 0.2096, 0.4298], ["O", 0.1797, 0.5996, 0.2852], ["O", 0.1125, 0.0202, 0.6943], ["O", 0.623, 0.6033, 0.3156], ["O", 0.8907, 0.8861, 0.4781], ["Y", 0.6529, 0.054, 0.5332], ["O", 0.586, 0.2529, 0.8338], ["O", 0.3437, 0.4051, 0.6944], ["Y", 0.6971, 0.9679, 0.6724], ["O", 0.1184, 0.1989, 0.6214], ["O", 0.8934, 0.9627, 0.6244], ["Y", 0.7498, 0.9408, 0.4209], ["O", 0.6387, 0.6845, 0.8304], ["O", 0.9541, 0.0849, 0.8762], ["O", 0.3323, 0.1023, 0.8009], ["O", 0.7194, 0.2791, 0.7286], ["O", 0.4566, 0.3665, 0.7916], ["O", 0.9606, 0.7448, 0.6565], ["Y", 0.0407, 0.0869, 0.3214], ["Y", 0.4211, 0.8527, 0.4163], ["O", 0.0453, 0.3911, 0.4567], ["O", 0.6271, 0.0512, 0.4024], ["O", 0.8312, 0.6608, 0.5601], ["Y", 0.406, 0.6971, 0.2722], ["O", 0.7805, 0.2695, 0.2909], ["O", 0.4216, 0.1285, 0.6928], ["Y", 0.9969, 0.0859, 0.5336], ["Y", 0.7578, 0.7155, 0.6374], ["Si", 0.4717, 0.3683, 0.5028], ["O", 0.073, 0.7647, 0.3027], ["O", 0.4225, 0.4824, 0.383], ["Y", 0.2911, 0.7013, 0.6912], ["O", 0.6092, 0.5152, 0.6617], ["Si", 0.9917, 0.8437, 0.4435], ["O", 0.0029, 0.5692, 0.5367], ["O", 0.3683, 0.4996, 0.2601], ["Y", 0.5298, 0.5469, 0.7395], ["O", 0.4539, 0.9123, 0.827], ["O", 0.9104, 0.6865, 0.4236], ["Y", 0.0656, 0.7655, 0.5793], ["O", 0.4842, 0.9118, 0.7028], ["O", 0.4287, 0.9281, 0.3121], ["O", 0.8821, 0.402, 0.6373], ["O", 0.7063, 0.0227, 0.7649], ["O", 0.5797, 0.3248, 0.2531], ["O", 0.0467, 0.9376, 0.3877], ["O", 0.094, 0.8563, 0.8666], ["Y", 0.801, 0.4531, 0.5624], ["O", 0.1611, 0.1781, 0.4805], ["O", 0.1916, 0.5876, 0.8552], ["O", 0.5606, 0.9054, 0.5965], ["O", 0.2667, 0.8051, 0.6127], ["O", 0.4772, 0.0725, 0.5282], ["O", 0.37, 0.0243, 0.4192], ["O", 0.8884, 0.199, 0.6873], ["Y", 0.4384, 0.0131, 0.6279], ["O", 0.7988, 0.5236, 0.88], ["Y", 0.2952, 0.2089, 0.7253], ["O", 0.2911, 0.5493, 0.609], ["O", 0.9551, 0.3355, 0.8098], ["Y", 0.0346, 0.816, 0.7365], ["Y", 0.2871, 0.0742, 0.4979], ["Y", 0.6529, 0.0428, 0.309], ["O", 0.8825, 0.629, 0.781], ["Y", 0.4162, 0.7181, 0.5507], ["Si", 0.7912, 0.2652, 0.6727], ["Y", 0.8112, 0.4113, 0.8033], ["O", 0.3461, 0.233, 0.8874], ["O", 0.6135, 0.8732, 0.2488], ["Y", 0.0804, 0.6123, 0.4522], ["Si", 0.7111, 0.3648, 0.2983], ["O", 0.0166, 0.2126, 0.2544], ["Y", 0.4184, 0.3716, 0.3031], ["O", 0.9675, 0.2684, 0.5548], ["O", 0.1282, 0.4958, 0.7091], ["O", 0.8174, 0.5195, 0.2871], ["Y", 0.8519, 0.6982, 0.3301], ["O", 0.6753, 0.7111, 0.412], ["Y", 0.183, 0.4443, 0.7846], ["Y", 0.4257, 0.4564, 0.6107], ["O", 0.6198, 0.3219, 0.3543], ["Si", 0.1146, 0.6608, 0.329], ["Y", 0.2638, 0.9667, 0.3381], ["Si", 0.0607, 0.039, 0.6354], ["Y", 0.8678, 0.738, 0.8488], ["Si", 0.5513, 0.6306, 0.3682], ["O", 0.2622, 0.1489, 0.3098], ["O", 0.2023, 0.7828, 0.7519], ["Y", 0.1388, 0.0693, 0.8522], ["O", 0.2907, 0.6915, 0.4774], ["O", 0.9548, 0.9227, 0.7951], ["O", 0.5859, 0.6688, 0.5751], ["O", 0.6368, 0.4429, 0.5021], ["O", 0.7798, 0.2915, 0.4951], ["Y", 0.9195, 0.1336, 0.7867], ["Y", 0.0802, 0.3747, 0.6347], ["O", 0.4083, 0.2799, 0.5589], ["O", 0.8573, 0.1195, 0.476], ["O", 0.2145, 0.7524, 0.3795], ["O", 0.0062, 0.525, 0.3628], ["O", 0.1182, 0.9914, 0.5809], ["O", 0.3875, 0.6316, 0.7616], ["H", 0.9573, 0.1669, 0.2237], ["H", 0.6899, 0.8584, 0.2487], ["H", 0.6118, 0.3713, 0.2182], ["H", 0.9701, 0.8664, 0.2455], ["H", 0.9515, 0.1455, 0.9034], ["H", 0.5805, 0.6159, 0.8566], ["H", 0.7396, 0.4671, 0.9089], ["H", 0.1171, 0.5317, 0.8795]]}, "definitions": "The barrier for holes is the channel's valence edge less the insulator's, and that for electrons is the insulator's conduction edge less the channel's. By our own rule, the glass's valence edge passes over one filled level for every 20 anions, which in oxides usually puts it 0.2 to 0.7 eV under the highest, and with nitrogen can put it further. Its conduction edge passes over up to as many empty levels that are spread over fewer than ten atoms.", "run_times": ["r²SCAN and HSE06 on the channel in our DFT code, 2 runs (3 to 12 atoms): 24 to 45 s each on 16 vCPUs (AMD EPYC, Intel Xeon).", "melt, quench and vibrations of the glass with PET-MAD, 6 runs (104 atoms): 2,905 to 3,006 s each on 4 vCPUs (AMD EPYC).", "r²SCAN relaxation of the glass in our DFT code, 6 runs (104 atoms): 149 to 583 s each on 16 vCPUs (AMD EPYC, Intel Xeon).", "levels of the glass in our DFT code, once with HSE06 and twice with dielectric-dependent PBE0, 6 runs (104 atoms): 224 to 432 s each on 16 vCPUs (AMD EPYC, Intel Xeon).", "melt and quench of the film with PET-MAD, 16 runs (129 atoms): 1,687 to 2,812 s each on 4 vCPUs (AMD EPYC).", "relaxation of the sheet on the film with PET-MAD and D3, 16 runs (165 atoms): 199 to 352 s each on 4 vCPUs (Intel Xeon).", "r²SCAN+rVV10 relaxation of the stack in our DFT code, 16 runs (165 atoms): 76 to 188 s each on 16 vCPUs (AMD EPYC)."]}